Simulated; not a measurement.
{"formula": "Li5Sn2", "space_group": "R-3m", "property": "Raman spectrum", "method": {"name": "harmonic modes at Γ, from force constants by perturbation theory in r²SCAN", "program": "The DFT code, with our own scripts for the modes and their symmetries", "known_error": "In our tests on 8 metals, half of 23 measured Raman lines were met within 2.1%, but three were 13 to 15% off."}, "notes": ["The lines' areas aren't calculated.", "The k-points can move a metal's low modes far: in our tests a denser mesh raised one by half in one metal, and made a large imaginary one real in another.", "The values leave out spin–orbit coupling."], "caution": "Some of these results are doubtful; see the notes after them.", "values": {"lines_allowed_by_symmetry": 6, "strongest_line_cm-1": null, "strongest_line_percent_of_area": null, "strongest_line_efficiency_1e-9_per_cm_per_sr": null, "total_efficiency_1e-9_per_cm_per_sr": null, "lines": [{"frequency_cm-1": 60, "symmetry": "Eg", "kinetic_energy_and_motion": "Sn 96%"}, {"frequency_cm-1": 158, "symmetry": "A1g", "kinetic_energy_and_motion": "Sn 97%"}, {"frequency_cm-1": 248, "symmetry": "A1g", "kinetic_energy_and_motion": "Li 98%"}, {"frequency_cm-1": 320, "symmetry": "Eg", "kinetic_energy_and_motion": "Li 97%"}, {"frequency_cm-1": 343, "symmetry": "Eg", "kinetic_energy_and_motion": "Li 99%"}, {"frequency_cm-1": 359, "symmetry": "A1g", "kinetic_energy_and_motion": "Li 99%"}], "optical_modes_by_where_symmetry_allows_them": {"Raman": "3A1g + 3Eg", "infrared": "3A2u + 3Eu"}}, "structure": {"cell": {"a": 4.713, "c": 19.692}, "sites": [["Li", "3a", 0, 0, 0], ["Li", "6c", 0, 0, 0.1455], ["Li", "6c", 0, 0, 0.2865], ["Sn", "6c", 0, 0, 0.4269]], "relaxed_in": "r²SCAN", "starting_structure": "a measured one from the Crystallography Open Database"}, "ground_state": {"method": "r²SCAN", "program": "dft", "energy_above_hull_meV_per_atom": 0, "magnetic_order": "none"}, "notes_on_the_results": {"notes": ["In r²SCAN the crystal has no gap, so any laser would be in resonance.", "A separate calculation of its harmonic spectrum, by frozen waves, found no imaginary mode at its own wavevectors."]}, "run_times": {"this_property": ["r²SCAN DFPT Γ-point phonons with their ground state (7 atoms, 864 k-points): 2.8 min on 16 vCPUs (Intel Xeon)."]}}